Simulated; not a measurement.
{"formula": "MgHf2Ir3", "space_group": "P4/mmm", "property": "Mössbauer parameters", "of": {"nucleus": "193Ir"}, "method": {"name": "r²SCAN", "program": "dft", "known_error": "These runs use's own PAW data, which differ from the ground state's."}, "notes": ["Spin–orbit coupling is left out, which can move the gradients at and beside Hf and Ir. In our tests it moved some heavy elements' by next to nothing, and Bi's in Bi₂Se₃ by over half."], "caution": "Some of these results are doubtful; see the notes after them.", "structure": {"cell": {"a": 3.133, "c": 10.169}, "sites": [["Mg", "1a", 0, 0, 0], ["Hf", "2g", 0, 0, 0.3225], ["Ir", "1d", 0.5, 0.5, 0.5], ["Ir", "2h", 0.5, 0.5, 0.1651]], "relaxed_in": "r²SCAN", "starting_structure": "a calculated one from the Alexandria database"}, "values": {"sites": {"Ir1": {"isomer_shift_mm_per_s": 0.95, "quadrupole_splitting_mm_per_s": -0.16}, "Ir2": {"isomer_shift_mm_per_s": 0.74, "quadrupole_splitting_mm_per_s": 0.33, "Vzz_1e21_V_per_m2": 2.12, "asymmetry": 0, "Vzz_axis": "along c"}}, "mean_isomer_shift_mm_per_s": 0.81}, "ground_state": {"method": "r²SCAN", "program": "dft", "energy_above_hull_meV_per_atom": 70, "magnetic_order": "none"}, "notes_on_the_results": {"notes": ["The parameters are for atoms at rest. Velocities are for the γ ray of 73 keV. The splitting has the sign of eQVzz, for the ground level's tabulated quadrupole moment Q of +751 mb (Stone, IAEA, INDC(NDS)-0833, 2021). A site's number counts its element's sites in the structure's order.", "At Ir1, a coarser mesh of k-points changes the quadrupole splitting by 0.07 mm/s.", "So its gradient, in 10²¹ V/m², isn't given as a value: Vzz = −1.06 along c and η = 0.", "At Ir2, a coarser mesh of k-points changes the quadrupole splitting by 0.03 mm/s.", "By Löwdin's projections in the DFT code, Ir1's d orbitals hold 8.02 electrons, and dxy + dx²−y² − (dxz + dyz)/2 − dz² is −0.13, with z along the axis of Vzz; Ir2's d orbitals hold 8.21 electrons, and dxy + dx²−y² − (dxz + dyz)/2 − dz² is −0.13, with z along the axis of Vzz. These counts move charge from anions to cations, so they compare only between sites with like neighbours, and to about 0.03 electron. A positive imbalance makes Vzz more positive, but uneven p orbitals, which aren't counted, often outweigh it.", "The isomer shift is against Ir metal, from the density at the nucleus by a straight line that is fitted to the measured shifts of 7 sites. So few sites make the known error itself unsure, and five of them are complex ions, which we calculated in salts of our own choice.", "The remaining notes are on the crystal's structure and ground state.", "Started from a learned potential's guess instead, DFT relaxes the crystal into another form, with space group P4/mmm and 16.67 Å³ per atom, which is 20 meV per atom lower, and which the energy above the hull doesn't count."]}, "run_times": {"this_property": ["r²SCAN single point with electric field gradients (6 atoms, 3,920 k-points): 2.2 min on 4 vCPUs (Intel Xeon).", "r²SCAN single point with electric field gradients on a coarser k-mesh as a check (6 atoms, 1,800 k-points): 24 s on 4 vCPUs (Intel Xeon).", "r²SCAN single point (6 atoms, 864 k-points): 20 s on 4 vCPUs (AMD EPYC).", "Together these used 12 vCPU-minutes."]}}